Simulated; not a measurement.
{"formula": "VSbO5", "space_group": "C2/c", "property": "lattice thermal conductivity", "of": {"temperature_K": 300}, "method": {"name": "the phonons' Boltzmann equation with three-phonon, four-phonon and isotope scattering, and wave-like tunnelling between branches, on forces from r²SCAN", "program": "The DFT code, phono3py 4.13 and FourPhonon 1.3, with our own scripts for the force constants", "known_error": "In our test of r²SCAN near 300 K on 44 crystals that are bonded in three dimensions, it lay typically 13% above single crystals' measured values and 50% above polycrystals', and one in ten was off by a factor of 2. Our tests had no runs at half the displacements."}, "notes": ["The crystal is taken as perfectly ordered, and any mixing of its elements on one kind of site, as in a solid solution, would usually lower the conductivity, and greatly if their masses differ widely.", "The conductivity is a mean over directions, for the perfect lattice as it is at 0 K, whether or not that survives to this temperature.", "The force constants were fitted to the forces in 100 randomly displaced supercells, with Born charges found by perturbation theory with r²SCAN.", "The strongest bonds set the cubic forces' share, which says little of a loosely held atom.", "The carriers' medians are weighted by the heat that each mode carries, and that of the free path needn't be the product of the other two. These medians follow whichever modes still carry the heat, so more scattering can raise them.", "Branches are counted from the lowest at each wavevector.", "The phonons' mesh has 490 wavevectors, and a listed mode's share of the heat is that of all its equivalent wavevectors together. The modes nearest Γ also stand for the longer waves that the mesh misses, so their shares, and those of the lowest frequencies, depend on the mesh. The four-phonon rates are sampled at random, so the lifetime and share of a mode that is scattered mostly that way can be far off.", "Tunnelling between branches is in the conductivity, and is left out of the shares of the heat and of the medians.", "An element's sites are numbered in the order in which the structure lists them.", "Wavevectors q are in the reciprocal axes of the conventional cell.", "The values leave out spin–orbit coupling.", "The remaining notes are on the crystal's structure and ground state.", "In our tests on thirteen oxides of pentavalent V, the gap in r²SCAN was from 13% narrower than the measured one to 30% wider, and more often wider."], "structure": {"cell": {"a": 7.085, "b": 8.637, "c": 7.204, "beta": 113.9}, "sites": [["V", "4e", 0, 0.3366, 0.25], ["Sb", "4a", 0, 0, 0], ["O", "4e", 0, 0.9219, 0.25], ["O", "8f", 0.0769, 0.2147, 0.1091], ["O", "8f", 0.202, 0.4481, 0.406]], "relaxed_in": "r²SCAN", "starting_structure": "a calculated one, made by putting other elements into a structure from the Materials Project or the Crystallography Open Database and relaxing it with the learned potential PET-OMat"}, "values": {"conductivity_W_per_m_K": 5.2, "conductivity_by_axis_W_per_m_K": {"a": 4.8, "b": 3.8, "c": 6.3}, "principal_conductivities_W_per_m_K": [3.8, 4.7, 7.0], "isotopically_pure_conductivity_W_per_m_K": 5.2, "conductivity_in_100_nm_grains_W_per_m_K": 4.2, "conductivity_by_axis_within_one_100_nm_grain_W_per_m_K": {"a": 4.0, "b": 3.2, "c": 5.0}, "frequency_below_which_heat_is_carried_in_100_nm_grains_cm-1": {"50%": 84, "90%": 263}, "percent_of_heat_by_the_lowest_three_branches_in_100_nm_grains": 54, "lattice_thermal_diffusivity_mm2_per_s": 2.5, "isochoric_heat_capacity_MJ_per_m3_K": 2.06, "heat_carriers": {"median_free_path_nm": 15, "median_speed_km_per_s": 2.9, "median_lifetime_ps": 5.2, "percent_of_heat_capacity_that_carries_half_the_heat": 2.8}, "frequency_below_which_heat_is_carried_cm-1": {"50%": 75, "90%": 229}, "percent_of_heat_by_frequency_cm-1": {"0 to 50": 25, "50 to 100": 40, "100 to 150": 17, "150 to 200": 6, "200 to 250": 4, "250 to 300": 3, "300 to 350": 2, "over 350": 3}, "percent_of_heat_by_branch": {"1": 24, "2": 23, "3": 10, "4": 17, "5": 4, "6": 4, "7 to 42": 19}, "modes_that_carry_the_most_heat": [{"branch": 4, "at": "q = (0, 0, 1/7)", "equivalent_wavevectors": 2, "frequency_cm-1": 50, "speed_km_per_s": 6.5, "lifetime_ps": 20, "percent_of_heat": 2.6}, {"branch": 4, "at": "q = (1/7, 0, 0)", "equivalent_wavevectors": 2, "frequency_cm-1": 46, "speed_km_per_s": 6.1, "lifetime_ps": 22, "percent_of_heat": 2.5}, {"branch": 2, "at": "q = (0, 0, 1/7)", "equivalent_wavevectors": 2, "frequency_cm-1": 31, "speed_km_per_s": 4.9, "lifetime_ps": 22, "percent_of_heat": 1.7}, {"branch": 4, "at": "q = (1/7, 0, −1/7)", "equivalent_wavevectors": 2, "frequency_cm-1": 47, "speed_km_per_s": 6.5, "lifetime_ps": 12, "percent_of_heat": 1.6}, {"branch": 1, "at": "q = (0, 1/5, 1/7)", "equivalent_wavevectors": 4, "frequency_cm-1": 31, "speed_km_per_s": 3.0, "lifetime_ps": 25, "percent_of_heat": 1.4}, {"branch": 1, "at": "q = (0, 1/5, 2/7)", "equivalent_wavevectors": 4, "frequency_cm-1": 48, "speed_km_per_s": 3.4, "lifetime_ps": 20, "percent_of_heat": 1.0}, {"branch": 2, "at": "q = (1/7, 1/5, 0)", "equivalent_wavevectors": 4, "frequency_cm-1": 29, "speed_km_per_s": 2.4, "lifetime_ps": 30, "percent_of_heat": 1.0}, {"branch": 1, "at": "q = (1/7, 1/5, −1/7)", "equivalent_wavevectors": 4, "frequency_cm-1": 25, "speed_km_per_s": 3.1, "lifetime_ps": 17, "percent_of_heat": 0.9}], "heat_capacity_weighted_anharmonic_linewidth_percent_of_frequency": 2.2, "cubic_forces_at_classical_thermal_displacements_percent_of_harmonic": 15, "four_phonon_percent_of_heat_carrying_phonons_scattering": 28, "tunnelling_percent_of_conductivity": 7}, "ground_state": {"method": "r²SCAN", "program": "dft", "energy_above_hull_meV_per_atom": 0, "magnetic_order": "none"}, "notes_on_the_results": {"notes": ["Each supercell was also run at half its displacements. The harmonic constants were fitted to the combination of both sets of forces in which the quartic ones cancel.", "The direction of the lowest principal value lies along b.", "The conductivity would be 48% higher without four-phonon scattering, and 3% lower in the relaxation-time approximation.", "Our own correction for the longest sound waves, which phono3py's mesh samples poorly, gives 8% of the conductivity.", "The grains' walls are taken to scatter every phonon. The conductivity in grains includes 0.37 W/(m K) of tunnelling, which was calculated again with the walls' scattering added to the modes' widths. The values by axis within one grain include tunnelling.", "Tunnelling isn't calculated again for the mean values without four-phonon scattering and with one isotope of each element, but is held at 0.37 W/(m K).", "By the fitted force constants, the lowest optical mode at Γ is 28 cm⁻¹, with 81% of its kinetic energy on O (48% on O3 and 22% on O2) and 19% on V; and the lowest mode of the waves that double the cell, at q = (1/2, 1/2, 0), is 47 cm⁻¹, with 56% of its kinetic energy on Sb and 34% on O (16% on O2 and 11% on O3). Under 40 cm⁻¹ the fit can be off by tens of cm⁻¹, and can hide a weak instability. A mode can be low because its atoms are heavy, so these shares needn't show which atom is held most loosely.", "A separate calculation of its harmonic spectrum, by frozen waves, found no imaginary mode at its own wavevectors."]}, "run_times": {"this_property": ["Drawing of randomly displaced supercells: 1 s on 4 vCPUs (AMD EPYC).", "r²SCAN single point, 80 runs: from 7 s (70 atoms, 4 k-points) to 19 s (70 atoms, 12 k-points) on 16 vCPUs (AMD EPYC), summing to 14 min.", "r²SCAN single point, 24 runs: from 15 s (56 atoms, 4 k-points) to 25 s (42 atoms, 2×2×2 k-mesh) on 4 vCPUs (AMD EPYC), summing to 8.3 min.", "r²SCAN DFPT permittivity and Born charges with their ground state (14 atoms, 100 k-points, further k-points of its own for the field's response): 13 s on 16 vCPUs (Intel Xeon).", "r²SCAN single point, 100 runs: from 14 s (56 atoms, 4 k-points) to 1.9 min (70 atoms, 6 k-points) on 4 vCPUs (Intel Xeon), summing to 96 min.", "phono3py and FourPhonon, phonon Boltzmann transport with three-phonon scattering and randomly sampled four-phonon processes, after a fit of force constants to given forces (14 atoms, 490 three-phonon q-points): 6.8 min on 16 vCPUs (AMD EPYC).", "Together these used 13 vCPU-hours."]}}